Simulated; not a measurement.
{"formula": "CsScNpS5", "space_group": "Cmcm", "property": "Mössbauer parameters", "of": {"nucleus": "237Np"}, "method": {"name": "r²SCAN+rVV10", "program": "dft", "known_error": "In our tests its isomer shifts missed 6 measured ones by 6 mm/s on average, of a range of 92."}, "notes": ["The parameters are for atoms at rest. They are calculated with harder PAW data than usual. Velocities are for the γ ray of 59.54 keV. The coupling is eQVzz, for the ground level's tabulated quadrupole moment Q of +3886 mb (Stone, IAEA, INDC(NDS)-0833, 2021).", "The isomer shift is against NpAl₂, from the density at the nucleus by a straight line that is fitted to the measured shifts of 6 sites. So few sites, of which only one is in a metal, make the known error itself unsure. The one of Np(VI) was missed by 16 mm/s when it was left out of the fit. We haven't compared this nucleus's calculated couplings with measured ones.", "Spin–orbit coupling is left out, which can move the gradients at and beside Np. In our tests it moved some heavy elements' by next to nothing, and Bi's in Bi₂Se₃ by over half.", "The gradients are those of the magnetic state, whose order, uneven filling of the orbitals or slight distortion can give a site a gradient or an asymmetry that the structure's symmetry forbids.", "The remaining notes are on the crystal's structure and ground state.", "A partly filled 5f shell has several states in r²SCAN, and a calculation can end in one that is up to 0.1 eV per atom above the lowest, with another gap and another ranking of the magnetic orders.", "The ground state's moments on neptunium are the spins alone, without the orbital moments that spin–orbit coupling brings. The real moments on neptunium, and their order, may be quite different, or they may vanish.", "r²SCAN puts the filled 5f levels of neptunium too high and the empty ones too low, so the real gap may be much wider than r²SCAN's.", "r²SCAN+rVV10 can choose the wrong magnetic order, or give one to a crystal that really has none."], "caution": "The crystal's structure or ground state is in some doubt; see the notes after the results.", "structure": {"cell": {"a": 3.9, "b": 20.799, "c": 10.072}, "sites": [["Cs", "4c", 0, 0.1622, 0.25], ["Sc", "4a", 0, 0, 0], ["Np", "4c", 0, 0.3841, 0.25], ["S", "4c", 0, 0.9779, 0.25], ["S", "8f", 0, 0.1985, 0.6467], ["S", "8f", 0, 0.4177, 0.5145]], "relaxed_in": "r²SCAN+rVV10", "starting_structure": "a guess, made by putting other elements into another crystal's structure, and relaxing or resizing it with learned potentials"}, "values": {"sites": {"Np": {"isomer_shift_mm_per_s": 1, "quadrupole_coupling_mm_per_s": null}}}, "ground_state": {"method": "r²SCAN+rVV10", "program": "dft", "energy_above_hull_meV_per_atom": 0, "magnetic_order": "ferromagnetic", "kind_of_order_is_decided_in_this_method": false}, "notes_on_the_results": {"notes": ["At Np the calculation gives a quadrupole coupling eQVzz of −37.22 mm/s, from Vzz = −19.0 along c and η = 0.62, with Vzz in 10²¹ V/m².", "No quadrupole coupling is given as a value, since the f shell may be partly filled, and this calculation can't be relied on for which of its orbitals are filled.", "No hyperfine field is given, since at Np it usually comes mostly from the 5f electrons' orbital moment, which needs spin–orbit coupling.", "The remaining notes are on the crystal's structure and ground state.", "The magnetic order is undecided, since the lowest states are too close to rank with confidence."]}, "run_times": {"this_property": ["r²SCAN+rVV10 single point with electric field gradients (16 atoms, 120 k-points, spin-polarised, 800 eV cutoff): 3.8 min on 16 vCPUs (Intel Xeon)."]}}